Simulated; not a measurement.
{"formula": "SrCrVO5", "space_group": "C2/c", "property": "phonon spectrum", "method": {"name": "harmonic phonons by finite displacements in r²SCAN+U", "program": "The DFT code for the forces and phonopy 4.13 for the interpolation, with our own scripts for the force constants and sums", "known_error": "In our tests of r²SCAN on magnetic insulators, mostly with a U, the highest optical frequency at Γ, without any longitudinal shift, was typically 1% from the measured one and at worst 35% (17 crystals), and the entropy, which lacks the spins' part, up to 22% too low (4)."}, "notes": ["The force constants are from frozen waves at 6 distinct wavevectors, on a superlattice that is at least 11 Å across.", "The LO–TO splitting is from Born charges and ε∞ found by perturbation theory with PBEsol+U, on the crystal as relaxed in PBEsol+U, with a U of 2.8 eV on Cr and 2.4 eV on V, so the longitudinal modes and the highest frequency are less sure than the rest.", "The optical frequencies at Γ are without the shift of the longitudinal modes.", "The sums over the modes are given whether or not the crystal survives to each temperature, and leave out anharmonicity, thermal expansion and the spins' part.", "An instability between the calculated wavevectors could be missed, as could a weak one to a uniform strain.", "The Debye temperature is that of a Debye spectrum with the same mean frequency, and can lie far from the usual one, which rests on the sound waves.", "Wavevectors q are in the reciprocal axes of the conventional cell. After ≡ comes the shortest equivalent one.", "The remaining notes are on the crystal's structure and ground state.", "In our tests on oxides, the gap in r²SCAN with a U missed measured ones by 0.5 eV on average, and was about as often too wide as too narrow.", "r²SCAN+U can choose the wrong magnetic order, or give one to a crystal that really has none."], "caution": "Some of these results are doubtful; see the notes after them.", "structure": {"cell": {"a": 6.864, "b": 9.081, "c": 7.202, "beta": 113.58}, "sites": [["Sr", "4e", 0, 0.3234, 0.25], ["Cr", "4a", 0, 0, 0], ["V", "4e", 0, 0.6861, 0.25], ["O", "4e", 0, 0.0634, 0.25], ["O", "8f", 0.0989, 0.2064, 0.61], ["O", "8f", 0.1901, 0.4283, 0.9108]], "relaxed_in": "r²SCAN+U (U = 1 eV on Cr and 1 eV on V)", "starting_structure": "a calculated one from the Alexandria database"}, "values": {"has_imaginary_modes": false, "highest_frequency_cm-1": 911, "optical_frequencies_at_gamma_cm-1": [63, 84, 97, 133, 148, 158, 172, 193, 196, 201, 203, 236, 240, 248, 257, 265, 268, 271, 277, 294, 294, 298, 336, 345, 389, 389, 390, 398, 406, 408, 412, 412, 428, 470, 492, 594, 707, 765, 783, 801, 803, 804, 846, 849, 878], "highest_longitudinal_frequency_at_gamma_cm-1": 890, "frequencies_at_zone_boundary_cm-1": {"q = (1/2, 1/2, 1/2)": [49, 88, 107, 114, 125, 126, 134, 150, 156, 176, 184, 194, 211, 214, 221, 235, 239, 249, 258, 266, 279, 281, 294, 305, 310, 332, 365, 367, 385, 392, 399, 402, 411, 415, 421, 429, 461, 469, 681, 705, 791, 791, 792, 808, 835, 841, 864, 908], "q = (1/2, 1/2, 0)": [56, 79, 89, 119, 125, 128, 141, 141, 158, 164, 179, 181, 203, 210, 213, 225, 238, 240, 246, 275, 275, 290, 303, 306, 315, 334, 354, 367, 386, 396, 403, 403, 408, 419, 421, 430, 464, 506, 596, 712, 783, 791, 795, 812, 832, 844, 856, 911], "q = (1, 0, 0) ≡ (0, 1, 0)": [59, 66, 101, 110, 114, 130, 134, 144, 155, 180, 205, 208, 219, 220, 223, 228, 233, 238, 243, 256, 265, 268, 301, 319, 325, 331, 350, 361, 377, 383, 396, 402, 412, 419, 425, 436, 460, 504, 596, 705, 776, 785, 811, 829, 837, 841, 865, 904], "q = (0, 0, 1/2)": [66, 66, 81, 81, 115, 115, 133, 133, 177, 177, 198, 198, 204, 204, 226, 226, 244, 244, 272, 272, 280, 280, 293, 293, 315, 315, 381, 381, 390, 390, 396, 396, 417, 417, 421, 421, 463, 463, 699, 699, 781, 781, 803, 803, 848, 848, 883, 883], "q = (1, 0, 1/2) ≡ (0, 1, 1/2)": [80, 80, 111, 111, 121, 121, 148, 148, 171, 171, 201, 201, 211, 211, 233, 233, 237, 237, 257, 257, 286, 286, 308, 308, 316, 316, 359, 359, 385, 385, 408, 408, 411, 411, 417, 417, 461, 461, 681, 681, 785, 785, 816, 816, 838, 838, 889, 889]}, "dispersion_cm-1": {"(ζ, 0, 0)": {"ζ = 0": [0, 0, 0, 63, 84, 98, 133, 148, 166, 172, 193, 196, 201, 203, 236, 245, 248, 259, 265, 268, 276, 277, 294, 297, 334, 336, 345, 389, 390, 398, 404, 408, 411, 412, 412, 428, 470, 492, 595, 707, 768, 783, 801, 804, 846, 849, 878, 890], "ζ = 1/2*": [63, 71, 78, 104, 110, 144, 149, 150, 159, 177, 177, 184, 200, 200, 211, 220, 241, 244, 252, 273, 274, 291, 304, 313, 318, 336, 351, 368, 378, 392, 397, 407, 410, 418, 424, 430, 464, 498, 595, 713, 780, 783, 810, 812, 831, 838, 876, 898], "ζ = 1": [59, 66, 101, 110, 114, 130, 134, 144, 155, 180, 205, 208, 219, 220, 223, 228, 233, 238, 243, 256, 265, 268, 301, 319, 325, 331, 350, 361, 377, 383, 396, 402, 412, 419, 425, 436, 460, 504, 596, 705, 776, 785, 811, 829, 837, 841, 865, 904]}, "(0, ζ, 0)": {"ζ = 0": [0, 0, 0, 63, 84, 97, 133, 148, 158, 172, 193, 196, 203, 210, 236, 240, 248, 257, 265, 271, 275, 287, 294, 294, 298, 336, 356, 389, 389, 391, 406, 408, 412, 412, 428, 429, 470, 518, 594, 707, 765, 801, 803, 804, 838, 849, 878, 890], "ζ = 1/2*": [30, 52, 73, 85, 124, 127, 136, 139, 155, 157, 194, 198, 212, 218, 224, 229, 241, 247, 259, 260, 268, 283, 293, 300, 324, 332, 355, 371, 387, 395, 403, 406, 409, 417, 421, 438, 459, 514, 595, 705, 769, 788, 803, 823, 837, 846, 872, 899], "ζ = 1": [59, 66, 101, 110, 114, 130, 134, 144, 155, 180, 205, 208, 219, 220, 223, 228, 233, 238, 243, 256, 265, 268, 301, 319, 325, 331, 350, 361, 377, 383, 396, 402, 412, 419, 425, 436, 460, 504, 596, 705, 776, 785, 811, 829, 837, 841, 865, 904]}, "(0, 0, ζ)": {"ζ = 0": [0, 0, 0, 63, 84, 109, 133, 148, 161, 172, 194, 196, 201, 203, 236, 241, 248, 260, 265, 268, 274, 277, 294, 295, 303, 336, 345, 389, 390, 398, 402, 408, 408, 412, 412, 428, 470, 492, 672, 707, 777, 783, 801, 804, 846, 849, 872, 878], "ζ = 1/4*": [33, 46, 74, 77, 98, 111, 126, 141, 167, 174, 195, 199, 202, 205, 233, 236, 245, 246, 262, 270, 278, 284, 290, 299, 306, 333, 352, 390, 393, 394, 395, 403, 411, 415, 418, 427, 466, 478, 682, 707, 778, 783, 801, 804, 847, 848, 878, 881], "ζ = 1/2": [66, 66, 81, 81, 115, 115, 133, 133, 177, 177, 198, 198, 204, 204, 226, 226, 244, 244, 272, 272, 280, 280, 293, 293, 315, 315, 381, 381, 390, 390, 396, 396, 417, 417, 421, 421, 463, 463, 699, 699, 781, 781, 803, 803, 848, 848, 883, 883]}}, "density_of_states": {"bin_width_cm-1": 50, "percent_of_modes": [1, 6, 10, 9, 13, 10, 7, 9, 11, 4, 0, 0, 1, 1, 2, 4, 8, 3, 1]}, "mean_frequency_cm-1": 378, "mean_frequency_by_element_cm-1": {"Sr": 136, "Cr": 288, "V": 421, "O": 436}, "debye_temperature_of_the_mean_frequency_K": 726, "widest_gap_cm-1": 76, "branch_groups": [{"branches": 36, "range_cm-1": [0, 438], "kinetic_energy_percent": {"O": 57, "Sr": 17, "Cr": 15, "V": 11}}, {"branches": 2, "range_cm-1": [453, 518], "kinetic_energy_percent": {"O": 79, "Cr": 18}}, {"branches": 2, "range_cm-1": [594, 725], "kinetic_energy_percent": {"O": 85, "Cr": 10}}, {"branches": 8, "range_cm-1": [765, 911], "kinetic_energy_percent": {"O": 77, "V": 23}}], "zero_point_energy_meV_per_atom": 70.4, "vibrational_free_energy_meV_per_atom": {"50 K": 70, "100 K": 69, "200 K": 60, "298 K": 43, "600 K": -42, "1000 K": -209}, "vibrational_entropy_J_per_K_mol_atoms": {"50 K": 1.2, "100 K": 4.7, "200 K": 12.5, "298 K": 19.3, "600 K": 33.9, "1000 K": 46.0}, "isochoric_heat_capacity_J_per_K_mol_atoms": {"50 K": 2.7, "100 K": 7.8, "200 K": 14.9, "298 K": 18.6, "600 K": 22.8, "1000 K": 24.1}, "isochoric_specific_heat_at_298_K_J_per_g_K": 0.551, "mean_on_site_force_constant_N_per_m": {"Sr": 121, "Cr": 307, "V": 776, "O": 232}, "rms_displacement_along_one_axis_at_298_K_Å": null, "rms_displacement_along_one_axis_at_0_K_Å": null, "rms_displacement_by_axis_at_298_K_Å": null}, "ground_state": {"method": "r²SCAN+U", "program": "dft", "energy_above_hull_meV_per_atom": 76, "magnetic_order": "antiferromagnetic"}, "notes_on_the_results": {"notes": ["No mode is imaginary at the wavevectors that were calculated. Between them the interpolation dips to 10i cm⁻¹ in a few modes, which is probably its own error. Calculated directly at q = (0, 1/4, 0), where it gave 10i, the lowest mode is 6 cm⁻¹.", "The zone's boundary is listed only where a wave doubles the cell. The softest mode there has 60% of its kinetic energy on Sr and 28% on O. Sr moves furthest.", "The displacements are unsettled and may be far off, and the sums at 50 to 200 K are less sure than the rest, since they rest on the longest waves, which the interpolation makes too soft.", "The forces are those of its calculated antiferromagnetic order at 0 K.", "The dispersion's lines are in the reciprocal axes of the conventional cell, and run from Γ up to the wave that doubles the primitive cell. A point with * is interpolated, which is least sure for the lowest branches, and can make a real mode imaginary. At ζ = 0 the longitudinal modes have their shift for that direction. Here the interpolation may well make the lowest modes too soft."]}, "run_times": {"this_property": ["r²SCAN+U single point, 138 runs (spin-polarised): from 18 s (16 atoms, 288 k-points) to 26 min (128 atoms, 36 k-points) on 16 vCPUs, summing to 9.0 h.", "PBEsol+U single point (16 atoms, 48 k-points, spin-polarised): 23 s on 4 vCPUs (Intel Xeon).", "PBEsol+U single point, 2 runs (16 atoms, spin-polarised): 11 s (192 k-points) and 38 s (240 k-points) on 16 vCPUs.", "PBEsol+U relaxation (16 atoms, 100 k-points, spin-polarised, 6 steps): 23 s on 16 vCPUs (Intel Xeon).", "PBEsol+U single point with band energies, 3 runs (16 atoms, 192 k-points, spin-polarised): from 8 s (bands at 15 k-points) to 42 s (bands at 299 k-points) on 16 vCPUs (AMD EPYC), summing to 59 s.", "PBEsol+U DFPT permittivity and Born charges with their ground state (16 atoms, 120 k-points, further k-points of its own for the field's response, spin-polarised): 2.9 min on 16 vCPUs (Intel Xeon).", "phonopy, phonon spectrum and thermal properties from given force constants (16 atoms): 6 s on 4 vCPUs (AMD EPYC).", "phonopy, phonon density of states from given force constants (16 atoms): 4 s on 4 vCPUs (AMD EPYC).", "phonopy, phonon dispersion from given force constants (16 atoms): 2 s on 4 vCPUs (AMD EPYC).", "Together these used 145 vCPU-hours."]}}